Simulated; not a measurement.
{"what": "The least recoil energy that knocks HfCl₃ off a surface, as in sputtering and in the ion step of plasma atomic layer etching", "surface": "amorphous HfO₂ with 6.7 OH per nm², then modified (OH replaced by Cl: 6 in the cell, or 5.0 per nm²)", "kick": "It's given to the group HfCl₃, led by its Hf, with ligands that it shared with its neighbours, along the outward normal. All its atoms get the same velocity, whereas a real collision usually hits one. Of a recoil of the Hf alone, only 63% would be the motion of the group as a whole, so its threshold could be quite different.", "series": "Other records change the material, its ending, the modifier, its coverage, the kicked atoms or the angle.", "method": "Born–Oppenheimer molecular dynamics in plane-wave PAW DFT, with r²SCAN in VASP, a cutoff of 400 eV and no dipole correction. It has Γ alone, Gaussian smearing of 0.08 eV, whose free energy it follows, and the PAW files Cl, H, Hf_pv and O.", "search": "The kicked atoms are given one common velocity, and the rest start still, at 0 K. Velocity Verlet moves them on VASP's forces, with no thermostat and a time step that keeps each move under about 0.1 Å. As bonds stretch, the electrons are solved again from spin-polarised starts, and a lower state is taken. A trial near the threshold then goes back to about where that state became the lower. The energy that it still gains is added to the outward motion of the kicked atoms and their ligands. A trial ends once the leading atom has turned back, or has come clear, with whatever it carries, by 2.5 Å more than the covalent radii's sum and at least 4 Å, or by 0.8 Å less once it's over the whole slab and pulled by under 0.2 eV/Å. One that does neither in 1.6 ps or 700 steps, or that nears the slab's next image, counts as not leaving. One that is clear counts as leaving if it has energy to spare. That is its kinetic energy along the normal, less the binding that remains and the numerical drift of the total energy, of which a hot molecule, or one with atoms that weren't kicked, is charged only its rise's share. The binding comes from the slab and the fragment calculated apart, each neutral and as it stands. Kicks are tried until one that takes it off and one that doesn't lie within 6%. That assumes that a stronger kick never does less, which can fail where the atom runs into others or can take them with it. Where that seemed likely, a weaker kick was tried too.", "limits": "This is one site and one direction, and counts only the first flight. What leaves is taken to be neutral, and the electrons stay in their lowest state that was found. Their total spin is free to change, which a real flight may be too quick for, and would then cost more. There are no vibrations, which would spread the threshold, and no spin–orbit coupling, which would lower it for a heavy open-shell atom. It isn't the ion energy at which sputtering begins, since an ion passes on only part of its energy, and that has to be turned outwards.", "check_against_measurements": "Three thresholds in r²SCAN were checked against electron-beam damage. A threshold's largest part is the energy to free an atom, which was checked by 24 elements' cohesive energies, without zero-point or spin–orbit terms. In r²SCAN those are a mean of 0.36 eV (6%) off, and the differences between elements 0.51 eV (25%), of which 94% have the right sign. The three thresholds meet the marks that were set beforehand, and those differences miss theirs, of 20%. Neither check has a surface of this sort, so it's unchecked.", "slab": "Hf₂₈Cl₆H₈O₅₇, over 119 Å². The slab was cut from a glass that the learned potential PET-MAD-S 1.6 quenched from the melt, and that r²SCAN+rVV10 relaxed to zero stress. Its lower part is held, and carries three split water molecules. That potential placed the water, and annealed the slab, and r²SCAN+rVV10 then chose among several forms. Of the surface before its modification: This is one patch of 1.2 nm² of one glass, whose sites differ from each other and from other patches'. The modified layer is the lowest, in r²SCAN+rVV10 in our DFT code, of those that learned potentials proposed after 7,172 trial structures. A plasma leaves a layer that is less ordered, and often thicker. Its lattice is r²SCAN+rVV10's, from our DFT code. Its free atoms were relaxed in r²SCAN in VASP, to a largest force of 0.04 eV/Å.", "threshold_in_r²SCAN": {"eV": 17.5, "between_eV": [17.03, 17.98], "found": "as the middle of those two kicks, to within 2.7%", "the_Hf_leaves_just_above_it_as": "HfCl₃(OH)"}, "the_kicked_atoms": {"about": "In r²SCAN, before the kick. Bonds are judged by distance, up to 1.25 times the covalent radii's sum, but none is counted between a compound's cations, and only one for an H on a non-metal. Bader's charges scatter by about 0.1 e between like atoms.", "kicked_mass_Da": 284.8, "depth_of_the_Hf_under_the_highest_atom_Å": 3.54, "bonds_to_the_rest_Å": {"Hf–O": [1.98, 1.98, 2.04, 2.15], "Cl–Hf": [2.49, 2.57, 2.58, 2.82]}, "bonds_within_the_group_Å": {"Hf–Cl": [2.7, 2.71, 2.85]}, "in_the_way": "Going straight, a kicked Hf would pass 1.90 Å from O 91. They're 2.15 Å apart at rest, and their covalent radii sum to 2.41. That atom is carried off too.", "Bader_charges_e": {"the_kicked_Hf": 2.57, "the_whole_group": 0.53, "mean_of_the_atoms_that_hold_it": {"Hf": 2.57, "O": -1.29}}, "the_slab's_gap_on_these_k_points_eV": 4.4}, "frozen_removal_energy": {"about": "The energy to take the kicked atoms far away with every atom frozen, theirs and the slab's, as single points on the r²SCAN structure. The slab and the free atoms are each neutral, and each the lowest that a few starting spins led to. The other methods start from r²SCAN's electronic states, and only rVV10 has long-range dispersion. Nothing relaxes, so it's more than a desorption energy.", "eV": {"r²SCAN": 18.52, "r²SCAN+rVV10": 19.25, "PBEsol": 17.89, "RPBE": 14.96, "HSE06": 18.46}, "the_methods": "agree that it costs energy", "spread_eV": 4.29, "spread_%_of_r²SCAN's": 23.2, "moments_in_r²SCAN_μB": {"free HfCl₃": 1, "the slab that is left": 1.0}}, "trials_in_r²SCAN": [{"kick_eV": 17.03, "outcome": "the Hf turned back", "after_fs": 402, "steps_calculated": 268, "highest_rise_of_the_group's_centre_Å": 4.23, "drift_of_the_total_energy_%_of_the_kick": 3.9}, {"kick_eV": 17.98, "outcome": "HfCl₃(OH) leaves", "after_fs": 749, "steps_calculated": 520, "highest_rise_of_the_group's_centre_Å": 6.06, "binding_that_remains_eV": 0.02, "spare_eV": 0.5, "drift_of_the_total_energy_%_of_the_kick": 7.3}, {"kick_eV": 18.97, "outcome": "HfCl₃(OH) leaves", "after_fs": 507, "steps_calculated": 340, "highest_rise_of_the_group's_centre_Å": 7.31, "binding_that_remains_eV": 0.03, "spare_eV": 1.88, "drift_of_the_total_energy_%_of_the_kick": 4.6}, {"kick_eV": 21.14, "outcome": "HfCl₃(OH) leaves", "after_fs": 274, "steps_calculated": 184, "highest_rise_of_the_group's_centre_Å": 5.99, "kinetic_energy_along_the_normal_eV": 4.89, "binding_that_remains_eV": 0.0, "spare_eV": 4.7, "drift_of_the_total_energy_%_of_the_kick": 2.5}, {"kick_eV": 26.23, "outcome": "HfCl₃(OH) leaves", "after_fs": 226, "steps_calculated": 151, "highest_rise_of_the_group's_centre_Å": 6.43, "kinetic_energy_along_the_normal_eV": 10.04, "binding_that_remains_eV": -0.05, "spare_eV": 9.86, "drift_of_the_total_energy_%_of_the_kick": 1.8}], "the_slowest_flight_that_left": {"about": "In r²SCAN, after the kick of 17.98 eV. The rise, the kinetic energy and the pull are along the normal, for the centre of mass of the kicked atoms with any ligands that hung on them, less any that have broken away. Their moment is that within the PAW spheres, which hold only part of it.", "columns": ["fs", "rise_Å", "kinetic_energy_eV", "the_cell's_potential_energy_eV", "pull_back_eV_per_Å", "moment_μB"], "rows": [[16.3, 0.55, 14.5, 3.06, 9.45, 0.0], [32.8, 1.02, 10.12, 6.27, 8.44, 0.0], [53.8, 1.51, 6.68, 8.45, 5.31, 0.0], [79.3, 2.01, 5.09, 9.5, 1.02, 0.0], [106.3, 2.51, 4.71, 10.02, 1.43, 0.0], [136.3, 3.01, 3.39, 10.19, 3.29, 0.0], [173.8, 3.51, 2.03, 9.73, 1.89, 0.0], [221.8, 4.01, 1.28, 12.34, 2.31, 0.0], [299.67, 4.5, 0.41, 12.82, 1.42, 0.0], [446.64, 5.0, 0.04, 11.25, 1.35, 0.0], [656.73, 5.5, 0.4, 11.42, -0.79, 0.0], [740.19, 6.0, 0.65, 10.71, -0.18, 0.0]], "hardest_pull_eV_per_Å": 9.58, "at_a_rise_of_Å": 0.64, "as_HfCl₃(OH)_comes_clear": {"angle_from_the_normal_deg": 53, "kinetic_energy_of_its_sideways_motion_eV": 1.19, "kinetic_energy_of_its_rotation_and_vibration_eV": 1.66, "kinetic_energy_of_the_slab_eV": 4.73, "largest_move_of_an_atom_of_the_slab_Å": 2.88}}, "tests_of_the_method": {"The frozen removal energy in r²SCAN on a shifted 2×2 mesh": {"eV": 18.54, "difference_eV": 0.02, "difference_%": 0.1}}, "structure": {"about": "In Å, with atoms counted from 0.", "cell": [[11.045, 0.0, 0.0], [-0.301, 10.819, 0.0], [0.0, 0.0, 27.5]], "symbols": ["O", "O", "O", "Hf", "Hf", "O", "O", "O", "Hf", "O", "Hf", "Hf", "O", "O", "O", "O", "O", "Hf", "O", "Hf", "Hf", "O", "O", "O", "O", "O", "O", "Hf", "O", "O", "Hf", "O", "Hf", "Hf", "O", "Hf", "O", "O", "O", "Hf", "O", "H", "H", "O", "H", "H", "O", "H", "H", "O", "Hf", "O", "O", "O", "O", "O", "Hf", "Hf", "O", "O", "Hf", "O", "O", "Hf", "O", "O", "O", "O", "Hf", "O", "Hf", "O", "Hf", "O", "O", "O", "O", "Hf", "Hf", "Hf", "Hf", "O", "O", "O", "Hf", "O", "O", "Hf", "O", "Cl", "Cl", "O", "Cl", "Cl", "Cl", "O", "H", "Cl", "H"], "positions": [[4.261, 1.958, 4.916], [9.528, 8.735, 4.066], [10.165, 4.413, 4.75], [1.026, 4.792, 4.981], [-0.088, 9.996, 4.558], [4.146, 7.474, 2.655], [6.901, 8.256, 4.61], [1.971, 3.436, 3.627], [3.057, 7.979, 4.209], [5.046, 4.194, 6.951], [2.333, 1.742, 4.914], [5.618, 2.347, 6.356], [9.872, 0.572, 5.287], [7.57, 2.533, 5.751], [1.544, 9.102, 3.87], [0.983, 5.385, 6.872], [2.018, 6.307, 4.3], [8.725, 8.243, 5.782], [9.403, 6.454, 6.39], [8.717, 4.309, 6.109], [5.617, 9.168, 6.042], [10.53, 9.066, 6.431], [4.279, 2.08, 8.061], [5.564, 0.263, 6.567], [1.72, 0.124, 5.932], [3.958, 7.954, 6.117], [6.887, 7.56, 6.973], [8.797, 1.012, 6.78], [7.66, 9.826, 6.836], [9.74, 2.813, 7.216], [-0.152, 6.857, 7.828], [7.726, 4.499, 7.956], [0.732, 10.249, 7.7], [0.517, 3.438, 7.92], [1.548, 3.061, 6.13], [6.206, 5.764, 7.69], [1.466, 8.172, 7.661], [6.846, 1.814, 8.203], [5.192, 9.052, 8.168], [3.387, 7.977, 8.179], [6.962, 5.309, 5.578], [6.879, 6.044, 4.958], [6.892, 8.544, 3.691], [1.034, 0.885, 3.479], [0.503, 1.544, 3.021], [2.618, 3.776, 3.006], [4.565, 9.685, 4.312], [4.377, 10.627, 4.22], [3.936, 6.808, 2.0], [4.161, 6.147, 8.35], [4.05, 3.949, 8.801], [9.374, 8.085, 8.776], [10.029, 0.167, 8.195], [10.317, 5.06, 8.63], [5.787, 4.366, 9.59], [2.788, 10.185, 8.566], [5.259, 0.34, 8.672], [7.332, 8.717, 8.775], [1.01, 1.507, 8.349], [3.809, 2.838, 10.679], [7.42, 3.191, 9.57], [-0.046, 3.134, 10.197], [0.401, 6.887, 9.972], [4.607, 5.173, 13.119], [6.73, 6.868, 9.405], [0.434, 9.86, 9.725], [4.387, 0.231, 10.538], [6.708, 10.445, 9.621], [10.752, 1.051, 9.944], [8.305, 4.705, 10.757], [10.298, 5.124, 10.61], [8.834, 1.76, 10.079], [2.273, 10.136, 10.624], [2.069, 4.092, 9.201], [6.437, 1.893, 10.933], [7.912, 8.572, 10.876], [2.927, 8.131, 10.264], [10.028, 8.546, 10.689], [7.48, 6.549, 11.215], [7.943, 0.398, 11.288], [4.757, 1.657, 11.946], [1.552, 1.21, 11.011], [9.549, 10.482, 11.243], [0.883, 4.987, 11.776], [1.87, 3.255, 11.083], [9.493, 6.773, 11.628], [3.439, 5.378, 11.466], [2.0, 6.728, 11.406], [6.12, 6.208, 12.55], [8.719, 2.029, 13.079], [3.171, -0.208, 13.094], [5.596, 3.363, 12.958], [2.787, 3.044, 13.475], [4.834, 5.226, 15.482], [2.81, 7.084, 13.714], [11.89, 8.591, 11.948], [11.905, 8.873, 12.875], [6.326, -0.254, 13.065], [6.568, 3.294, 13.05]], "held_atoms": [0, 1, 2, 3, 4, 5, 6, 7, 8, 9, 10, 11, 12, 13, 14, 15, 16, 17, 18, 19, 20, 21, 22, 23, 24, 25, 26, 27, 28, 29, 30, 31, 32, 33, 34, 35, 36, 37, 38, 39, 40, 41, 42, 43, 44, 45, 46, 47, 48], "kicked_atoms": [80, 90, 97, 92], "direction_of_the_kick": [0, 0, 1], "moves_of_over_0.2_Å_by_the_end_of_the_trial_at_17.98_eV": {"O 52": [-0.18, -0.03, -0.09], "O 55": [-0.1, 0.15, -0.31], "O 59": [-0.06, 0.39, 1.03], "O 61": [-0.14, -0.08, 0.33], "Hf 63": [-0.36, -0.08, -0.6], "O 66": [-0.07, 0.2, -0.08], "Hf 70": [0.0, -0.12, 0.2], "Hf 72": [0.07, 0.15, -0.32], "O 74": [0.14, 0.22, 0.18], "O 75": [-0.19, -0.08, 0.05], "O 76": [-0.16, 0.12, -0.09], "Hf 77": [-0.14, -0.03, 0.23], "Hf 78": [-0.2, 0.03, 0.06], "Hf 79": [-0.33, 0.16, -0.02], "Hf 80": [-3.63, 3.58, 6.65], "O 82": [0.05, -0.04, 0.26], "O 83": [0.25, -0.16, 0.11], "O 85": [-0.17, -0.02, 0.14], "O 86": [-0.04, 0.22, -0.71], "Hf 87": [-0.08, 0.17, -0.18], "O 88": [-0.28, -0.25, -0.21], "Cl 89": [-1.89, -2.11, 0.5], "Cl 90": [-3.98, 4.2, 4.85], "O 91": [-3.34, 0.53, 6.15], "Cl 92": [-1.07, 3.16, 3.17], "Cl 93": [-0.54, -1.21, -0.6], "Cl 94": [0.44, 0.3, -0.29], "Cl 97": [-5.8, 6.77, 7.21], "H 98": [-4.51, -0.24, 6.52]}}, "run_times": ["r²SCAN relaxation in VASP (99 atoms): 636 s on 16 vCPUs (Intel Xeon).", "single point in VASP (r²SCAN), 8 runs (93 to 99 atoms): 111 to 1,387 s each on 16 vCPUs (AMD EPYC, Intel Xeon).", "single points of a free atom or molecule in VASP, in several spin states (r²SCAN), 5 runs (4 to 6 atoms): 156 to 368 s each on 16 vCPUs (AMD EPYC, Intel Xeon).", "a leg of a r²SCAN trajectory in VASP, 30 runs (99 atoms): 371 to 5,341 s each on 16 vCPUs (AMD EPYC, Intel Xeon).", "single points in VASP (r²SCAN, r²SCAN+rVV10, PBEsol, RPBE), 2 runs (95 to 99 atoms): 405 to 739 s each on 16 vCPUs (AMD EPYC).", "single points of a free atom or molecule in VASP, in several spin states (r²SCAN, r²SCAN+rVV10, PBEsol, RPBE) (4 atoms): 548 s on 16 vCPUs (Intel Xeon).", "r²SCAN single point in VASP, with Bader's charges by critic2 (99 atoms): 228 s on 16 vCPUs (AMD EPYC).", "single points in VASP (r²SCAN, HSE06), 2 runs (95 to 99 atoms): 731 to 3,376 s each on 16 vCPUs (AMD EPYC, Intel Xeon).", "single points of a free atom or molecule in VASP, in several spin states (r²SCAN, HSE06) (4 atoms): 314 s on 16 vCPUs (Intel Xeon)."]}